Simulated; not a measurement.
{"formula": "Cu4Al", "space_group": "P2_13", "property": "electron–phonon coupling and superconductivity", "method": {"name": "Harmonic phonons and their coupling to the electrons by linear response in r²SCAN, without spin–orbit coupling, and then the isotropic Eliashberg equations, with an assumed μ* of 0.13, the conventional value (arXiv:cond-mat/9604124), which we take at the phonons' root mean square energy", "program": "dft", "known_error": "In our tests on 39 superconductors it gave 0.3 to 5.5 times the measured transition temperature, and typically 1.3 times, on 20 its λ was typically 1.5 times the value inferred from experiment, and a few metals that hardly superconduct, or don't, got transitions of up to 12 K."}, "notes": ["The mesh of phonons stands for a supercell 12 Å wide. The electrons' smearing of 0.4 eV, with which the phonons were calculated, can hide a weak charge-density wave. For the sums over the Fermi surface, the phonons and their coupling were interpolated onto a much denser mesh.", "A transition temperature of zero means that none was found down to 0.1 K.", "The remaining notes are on the crystal's structure and ground state.", "A real form can lie above another if it is made at high pressure or temperature. DFT can also misrank two forms, as r²SCAN puts rutile above anatase, and hcp Co above bcc."], "caution": "Some of these results are doubtful; see the notes after them.", "structure": {"cell": {"a": 6.246}, "sites": [["Cu", "4a", 0.0587, 0.0587, 0.0587], ["Cu", "12b", 0.0493, 0.8748, 0.7023], ["Al", "4a", 0.6898, 0.6898, 0.6898]], "relaxed_in": "r²SCAN", "starting_structure": "a calculated one from the Materials Project"}, "values": {"electron_phonon_coupling_lambda": 0.22, "lambda_by_the_element_that_moves": {"Cu": 0.19, "Al": 0.03}, "three_lowest_branches_share_of_lambda_percent": 17, "most_strongly_coupled_share_of_the_zone_that_gives_half_of_lambda_percent": 46, "superconducting_temperature_K": 0.0, "superconducting_temperature_at_other_mu_star_K": {"0.10": 0, "0.16": 0}, "superconducting_temperature_anisotropic_K": 0.0, "sommerfeld_coefficient_with_phonon_enhancement_mJ_per_K2_per_mol_of_formula_units": 3.5, "states_of_both_spins_at_fermi_level_per_eV_per_atom": 0.25, "plasma_energy_eV": 3.9, "root_mean_square_fermi_speed_1e6_m_per_s": 0.54, "coupling_weighted_logarithmic_mean_phonon_energy_meV": 16, "coupling_weighted_root_mean_square_phonon_energy_meV": 21, "lambda_times_mean_square_phonon_energy_meV2": 93, "phonon_energy_below_which_half_of_lambda_lies_meV": 16, "highest_phonon_energy_meV": 46}, "ground_state": {"method": "r²SCAN", "program": "dft", "energy_above_hull_meV_per_atom": 39, "magnetic_order": "none"}, "notes_on_the_results": {"notes": ["The density of states is averaged over much less than 0.1 eV, and a mean over that range differs from it.", "With an eighth of the points on the mesh for the Fermi surface, λ comes out within 1%. The full mesh's density of states is within 3% of the converged one. The phonons' own mesh wasn't refined.", "The remaining notes are on the crystal's structure and ground state.", "Another structure of this formula, one built by analogy with a form of CuAu₃Al, in space group P2_1/m, lies 38 meV per atom below the crystal."]}, "run_times": {"this_property": ["r²SCAN single point, 2 runs (20 atoms): 12 s (54 k-points) and 32 s (432 k-points) on 4 vCPUs (AMD EPYC).", "r²SCAN relaxation (20 atoms, 250 k-points, 4 steps): 15 s on 16 vCPUs (AMD EPYC).", "r²SCAN DFPT electron–phonon coupling with its ground state, Boltzmann resistivity and Eliashberg equations (20 atoms, 6×6×6 k-mesh, 2×2×2 q-mesh, 14×14×14 fine k- and q-mesh): 20 min on 60 vCPUs (AMD EPYC).", "Together these used 20 vCPU-hours."]}}